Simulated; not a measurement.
{"formula": "YAu4In", "space_group": "Cmmm", "property": "Bader charges", "method": {"name": "r²SCAN, with Bader's analysis of the density", "program": "our DFT code", "known_error": "In our tests on over 100 crystals, our DFT code's and VASP's mean charges of an element differed by 0.01 e in the median, and by about 0.3 e at most, in perchlorates, where our DFT code's match a calculation with all the electrons."}, "notes": ["Sites are numbered by element in the order of the structure's list, and are given only where an element's atoms differ by 0.05 e or more.", "A Bader charge is not an oxidation state: in a salt it's usually smaller, and in an alloy it also counts how the atoms share the space.", "Our own script averages the atoms' charges, and gives any maximum of the density on a bond between two like atoms of a non-metal or metalloid to those atoms.", "Electrons between the atoms, as in an electride, count as an atom's unless the density has a maximum there.", "The values leave out spin–orbit coupling."], "values": {"mean_charges_e": {"Y": 1.8, "Au": -0.65, "In": 0.79}, "charges_of_unlike_sites_e": {"Au1": -0.71, "Au2": -0.59}, "mean_basin_volumes_Å3": {"Y": 13.8, "Au": 22.0, "In": 16.9}}, "structure": {"cell": {"a": 5.116, "b": 9.091, "c": 5.098}, "sites": [["Y", "2a", 0, 0, 0], ["Au", "4i", 0, 0.3333, 0], ["Au", "4j", 0, 0.1709, 0.5], ["In", "2c", 0.5, 0, 0.5]], "relaxed_in": "r²SCAN", "starting_structure": "a calculated one from the Alexandria database"}, "ground_state": {"method": "r²SCAN", "program": "our DFT code", "energy_above_hull_meV_per_atom": 33, "magnetic_order": "none"}, "run_times": {"this_property": ["Our DFT code, r²SCAN single point with Bader charges (6 atoms, 720 k-points): 22 s on 4 vCPUs (AMD EPYC)."]}}